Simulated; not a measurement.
{"formula": "La2TiIr3P4", "space_group": "P-4m2", "property": "plasma frequency and Fermi velocity", "method": {"name": "r²SCAN", "program": "The DFT code and BoltzTraP2 26.3.1", "known_error": "In our tests on 28 metals, its plasma frequencies missed the measured ones by 13% in the median and were mostly too high, most of all in the magnets Fe and FeSn, at 1.7 and 2.6 times the measured."}, "notes": ["BoltzTraP2 interpolated the bands from 720 irreducible k-points. The sums over the Fermi surface are at 300 K, without spin–orbit coupling. The plasma frequency is Drude's, unscreened. All electrons are taken to have one mean free path λ, which isn't calculated. Correlations that make electrons heavier are left out."], "structure": {"cell": {"a": 4.23, "c": 9.807}, "sites": [["La", "2g", 0, 0.5, 0.2658], ["Ti", "1a", 0, 0, 0], ["Ir", "1b", 0.5, 0.5, 0], ["Ir", "2g", 0, 0.5, 0.6067], ["P", "1c", 0.5, 0.5, 0.5], ["P", "1d", 0, 0, 0.5], ["P", "2g", 0, 0.5, 0.8623]], "relaxed_in": "r²SCAN", "starting_structure": "a calculated one from the Alexandria database"}, "values": {"plasma_frequency_eV": 2.93, "rms_fermi_velocity_1e5_m_per_s": 5.12, "resistivity_times_mean_free_path_1e-16_ohm_m2": 34.0, "lowest_plasma_frequency_eV": 0.58, "highest_plasma_frequency_eV": 3.57, "resistivity_times_mean_free_path_along_best_axis_1e-16_ohm_m2": 23.4, "resistivity_times_mean_free_path_along_worst_axis_1e-16_ohm_m2": 363}, "ground_state": {"method": "r²SCAN", "program": "dft", "energy_above_hull_meV_per_atom": 68, "magnetic_order": "none"}, "notes_on_the_results": {"notes": ["The plasma frequency is 3.57 eV in the ab plane and 0.58 along c, with a root mean square of 2.93. On their own k-mesh, these sums have 0.22 states per eV and atom at the Fermi level.", "The resistivity times λ is 23.4 × 10⁻¹⁶ Ω m² in the ab plane and 363 along c, with a harmonic mean of 34.0."]}, "run_times": {"this_property": ["r²SCAN single point with band energies (10 atoms, 256 k-points, bands at 56 k-points): 28 s on 4 vCPUs (AMD EPYC).", "r²SCAN single point with band energies, 6 runs (10 atoms, 256 k-points): from 12 s (bands at 126 k-points) to 32 s (bands at 320 k-points) on 16 vCPUs (AMD EPYC), summing to 2.3 min.", "BoltzTraP2, band interpolation and Boltzmann transport, 4 runs (10 atoms, 6 bands): from 3 s (56 irreducible k-points) to 5 s (720 irreducible k-points) on 4 vCPUs (AMD EPYC), summing to 16 s.", "Together these used 40 vCPU-minutes."]}}